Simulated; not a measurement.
{"material": "amorphous SiO₂/largely crystalline HfO₂ with an oxide layer of Nb", "family": "dipole layers between amorphous silica and largely crystalline hafnia", "design": {"dopant": "Nb", "codopant": null, "share": 50}, "added_cations_1e14_per_cm2": {"Nb": 7.26}, "method": "Learned potentials made this structure. NEP89 quenched the two films, and PET-MAD relaxed them, and then, with every mass set to 25 u, melted the middle of the stack at 5000 K, held it at 3200 K for 4.5 ps, cooled it to 1400 K in 9 ps and then to 100 K, and relaxed it. r²SCAN at 500 eV (PAW, Γ point, dipole correction) then relaxed it for up to 12 steps, towards 0.12 eV/Å. Atoms tagged 0 stayed where the potentials put them, and those tagged 2 moved as one body. The undoped stacks' and crystalline oxides' values were calculated beforehand in the DFT code, with the same PAW files. A threshold shift is the vacuum step of a blank, which is the same stack with a layer of HfO₂, less this stack's.", "check_against_measurements": "This method missed its check: for six elements, differences between mean shifts were 0.32 V off, where 0.25 was allowed and predicting no change gives 0.44. That supports a large change's direction, and not its size. The other quantities are unchecked. No measured shift was compared for Nb.", "limits": "There is no silicon channel, gate metal or fixed charge, and the layer was put at the interface by hand. The potentials have no explicit long-range electrostatics. PET-MAD's energies favour large dipoles more than r²SCAN's do, so it probably exaggerates differences between layers. The slab's free faces can set its gap. The melt's height is fixed by an assumed volume for each oxide, which the added thickness mostly repeats.", "note": "This is one small glass. Its step scatters from glass to glass by 0.6 to 1.2 V, depending on the layer, so only the mean of many is a prediction. A state's shares are as the DFT code divides it among the atoms, and another division would give other shares.", "zero_of_the_shifts": "The blank only adds HfO₂ to HfO₂, which should shift nothing, yet its vacuum step lies 0.26 ± 0.05 V from that of the stack with no layer, for an unknown cause. So the zero of these shifts is unsure by about that much, and those from the blank were mostly more negative than the measured ones. This layer's mean shift is negative from the blank and positive from the stack with no layer, so the calculation doesn't show which way it moves a threshold.", "threshold_shift_of_all_cells_V": {"mean": -0.194, "standard_error": 0.054, "cells": 128, "mean_from_the_stack_with_no_layer": 0.071}, "r2SCAN": {"vacuum_step_hafnia_less_silica_eV": -1.623, "slab_gap_eV": 3.166, "highest_filled_state_shares": {"O": 0.94, "Si": 0.0, "Hf": 0.02, "Nb": 0.04}, "lowest_empty_state_shares": {"O": 0.32, "Si": 0.0, "Hf": 0.03, "Nb": 0.65}, "threshold_shift_V": 0.161, "largest_force_left_eV_per_angstrom": 0.087, "dopants": {"Nb": {"effective_coordination_number": 5.04, "oxygen_bond_angstrom": 1.944, "share_of_its_oxygens_on_Si": 0.22, "share_of_its_oxygens_on_Hf": 0.56}}, "Si_O_Si_bridges": 44, "oxygens_on_one_Si": 8, "O_O_bonds": 0}, "structure_from_the_learned_potentials": {"cell_angstrom": [10.5, 10.5, 30.0], "elements": "O Si O O O O O O O O O O O Si Si Si O O Si Si O O O O Si Si O Si Si O Si O Si O O O O Si O Si Si O O O Si O O O O O Si O O O O O O O Si O Si O Si O O Si Si Si Si O O O Hf O O Hf Hf O O O O O O O O O O O O Hf O O O Hf O Hf O O O O O O Hf O Hf O O Hf Hf Hf O O Hf O O O Hf Hf O O O O Hf O Hf Hf O Hf O Hf O Hf O O Hf Hf O O O Hf O O O Hf O O Nb O O O O Nb O Nb O Nb O Nb O O O O O O O Nb Nb O O Nb O O", "tags": "0110011100010000110011011111000110010011100000101001011000011110001100111112112222211121222111121121222111221121222211221121212211222112221112121111111111111111111111111111", "positions_angstrom": [[9.02, 7.674, 6.158], [6.268, 10.048, 14.399], [3.296, 6.959, 10.722], [6.569, 7.898, 8.768], [5.704, 0.952, 7.81], [3.255, 8.92, 12.736], [6.69, 10.149, 12.851], [2.558, 1.934, 9.639], [7.184, 9.766, 6.22], [5.627, 4.313, 5.592], [6.888, 3.154, 7.477], [1.734, 3.165, 11.875], [9.786, 10.264, 6.118], [10.114, 6.482, 6.496], [3.222, 9.884, 6.438], [6.782, 3.162, 5.849], [0.931, 2.1, 14.267], [2.908, 7.443, 14.948], [4.653, 4.762, 6.858], [9.652, 3.538, 6.133], [5.635, 5.977, 10.444], [0.771, 6.837, 10.704], [3.261, 10.345, 7.99], [5.987, 2.533, 9.848], [4.733, 6.92, 11.4], [2.079, 6.324, 9.895], [2.187, 9.951, 10.379], [9.737, 6.377, 10.888], [9.175, 4.836, 8.755], [6.327, 1.685, 5.358], [5.993, 0.391, 6.286], [7.254, 9.892, 10.334], [3.146, 10.158, 11.702], [0.166, 2.249, 5.991], [3.303, 5.57, 6.434], [5.778, 3.304, 16.32], [5.41, 5.811, 7.824], [2.508, 6.942, 6.85], [4.638, 0.074, 11.162], [5.7, 3.193, 11.306], [7.866, 8.652, 9.469], [2.224, 7.022, 8.443], [3.272, 8.268, 6.358], [9.987, 6.098, 8.088], [8.67, 9.215, 6.649], [1.891, 0.118, 5.817], [8.767, 7.588, 10.312], [4.352, 3.371, 7.694], [5.665, 2.239, 12.62], [10.084, 5.055, 5.686], [0.534, 0.724, 6.521], [9.756, 4.838, 10.242], [1.067, 7.062, 6.139], [2.479, 0.8, 12.606], [3.522, 6.044, 20.613], [8.748, 9.251, 8.27], [8.274, 3.358, 5.277], [9.363, 3.619, 7.716], [5.638, 2.512, 8.283], [4.147, 3.683, 11.087], [6.052, 9.792, 11.416], [4.498, 6.65, 12.988], [2.654, 3.328, 10.518], [4.597, 10.316, 5.718], [0.81, 0.624, 8.15], [6.348, 6.304, 9.024], [2.116, 2.255, 13.153], [3.94, 7.94, 13.851], [2.168, 0.381, 9.04], [7.698, 5.417, 9.019], [7.221, 1.033, 17.385], [2.168, 4.69, 9.755], [0.059, 7.365, 18.951], [7.003, 5.992, 20.866], [7.326, 8.685, 20.989], [1.868, 0.688, 24.29], [1.737, 9.955, 20.574], [8.481, 6.296, 16.187], [3.617, 7.087, 24.722], [3.616, 9.894, 24.663], [7.115, 9.896, 24.67], [7.118, 1.837, 24.721], [3.617, 4.645, 24.668], [1.574, 3.262, 19.251], [7.11, 3.462, 21.048], [7.037, 0.71, 20.518], [8.857, 4.691, 22.714], [1.183, 4.056, 16.498], [8.866, 7.412, 22.907], [8.866, 0.69, 24.293], [5.366, 9.939, 22.709], [1.359, 0.867, 19.023], [6.328, 3.988, 18.73], [5.145, 10.394, 20.546], [0.034, 8.751, 21.024], [1.867, 5.939, 24.295], [7.259, 8.375, 17.439], [8.732, 6.362, 19.129], [8.856, 9.94, 22.709], [2.577, 1.798, 17.033], [7.115, 4.647, 24.676], [5.366, 4.691, 22.714], [5.368, 0.69, 24.294], [5.658, 0.95, 14.894], [5.407, 4.736, 20.473], [3.534, 8.863, 21.062], [3.617, 1.835, 24.72], [0.118, 3.276, 23.195], [8.501, 10.162, 17.163], [2.013, 4.696, 20.661], [1.865, 4.687, 22.712], [0.404, 6.433, 17.22], [3.619, 8.525, 23.192], [1.868, 2.16, 22.903], [5.367, 7.412, 22.909], [1.864, 9.936, 22.707], [3.722, 7.545, 19.304], [8.734, 4.867, 20.574], [0.115, 9.894, 24.66], [0.118, 7.087, 24.72], [10.276, 0.484, 16.484], [0.028, 0.852, 21.14], [0.118, 8.524, 23.191], [7.162, 6.877, 13.876], [7.117, 3.28, 23.198], [8.862, 10.057, 20.616], [7.118, 7.088, 24.723], [3.618, 3.276, 23.194], [0.058, 3.554, 21.15], [7.169, 2.157, 19.021], [0.119, 1.836, 24.72], [8.866, 5.941, 24.298], [5.369, 2.162, 22.909], [0.459, 5.944, 20.288], [7.051, 7.505, 19.364], [5.368, 5.94, 24.298], [8.867, 2.164, 22.906], [0.116, 4.645, 24.666], [5.293, 8.898, 19.229], [2.199, 5.958, 16.074], [3.7, 3.502, 21.096], [1.867, 7.41, 22.905], [9.004, 3.381, 19.187], [7.117, 8.529, 23.195], [5.21, 8.761, 14.592], [9.17, 8.965, 18.836], [5.193, 2.812, 14.443], [3.84, 3.902, 18.575], [3.707, 4.656, 15.864], [5.61, 8.257, 11.39], [0.55, 5.656, 14.699], [3.202, 2.068, 18.788], [5.715, 6.349, 16.31], [7.657, 5.184, 13.162], [1.845, 8.479, 19.104], [0.728, 2.108, 16.135], [9.095, 0.944, 19.036], [9.919, 4.944, 15.892], [8.71, 4.343, 14.39], [9.585, 3.0, 16.344], [5.989, 4.403, 14.001], [3.311, 0.818, 20.468], [3.16, 6.487, 17.725], [3.363, 2.83, 14.012], [6.971, 4.175, 11.655], [0.014, 2.134, 19.748], [7.085, 7.395, 15.735], [5.068, 1.497, 18.996], [7.56, 9.5, 15.276], [4.996, 4.742, 17.218], [5.433, 6.286, 18.926], [9.16, 6.075, 12.346]]}, "structure_after_r2SCAN": {"cell_angstrom": [10.5, 10.5, 30.0], "elements": "O Si O O O O O O O O O O O Si Si Si O O Si Si O O O O Si Si O Si Si O Si O Si O O O O Si O Si Si O O O Si O O O O O Si O O O O O O O Si O Si O Si O O Si Si Si Si O O O Hf O O Hf Hf O O O O O O O O O O O O Hf O O O Hf O Hf O O O O O O Hf O Hf O O Hf Hf Hf O O Hf O O O Hf Hf O O O O Hf O Hf Hf O Hf O Hf O Hf O O Hf Hf O O O Hf O O O Hf O O Nb O O O O Nb O Nb O Nb O Nb O O O O O O O Nb Nb O O Nb O O", "tags": "0110011100010000110011011111000110010011100000101001011000011110001100111112112222211121222111121121222111221121222211221121212211222112221112121111111111111111111111111111", "positions_angstrom": [[9.02, 7.674, 6.158], [6.163, 9.916, 14.417], [3.262, 6.932, 10.712], [6.569, 7.898, 8.768], [5.704, 0.952, 7.81], [3.204, 8.859, 12.715], [6.635, 10.033, 12.886], [2.541, 1.923, 9.653], [7.184, 9.766, 6.22], [5.627, 4.313, 5.592], [6.888, 3.154, 7.477], [1.668, 3.108, 11.902], [9.786, 10.264, 6.118], [10.114, 6.482, 6.496], [3.222, 9.884, 6.438], [6.782, 3.162, 5.849], [0.815, 1.97, 14.275], [2.774, 7.346, 14.883], [4.653, 4.762, 6.858], [9.652, 3.538, 6.133], [5.61, 5.944, 10.422], [0.733, 6.811, 10.722], [3.261, 10.345, 7.99], [5.942, 2.526, 9.856], [4.698, 6.869, 11.382], [2.038, 6.308, 9.891], [2.161, 9.929, 10.362], [9.69, 6.357, 10.911], [9.175, 4.836, 8.755], [6.327, 1.685, 5.358], [5.993, 0.391, 6.286], [7.233, 9.868, 10.359], [3.107, 10.111, 11.693], [0.166, 2.249, 5.991], [3.303, 5.57, 6.434], [5.406, 3.147, 16.381], [5.41, 5.811, 7.824], [2.508, 6.942, 6.85], [4.608, 0.007, 11.164], [5.624, 3.15, 11.321], [7.863, 8.651, 9.471], [2.224, 7.022, 8.443], [3.272, 8.268, 6.358], [9.987, 6.098, 8.088], [8.67, 9.215, 6.649], [1.891, 0.118, 5.817], [8.751, 7.588, 10.328], [4.352, 3.371, 7.694], [5.579, 2.15, 12.598], [10.084, 5.055, 5.686], [0.534, 0.724, 6.521], [9.734, 4.823, 10.25], [1.067, 7.062, 6.139], [2.453, 0.748, 12.61], [3.027, 5.854, 20.649], [8.748, 9.251, 8.27], [8.274, 3.358, 5.277], [9.363, 3.619, 7.716], [5.638, 2.512, 8.283], [4.084, 3.667, 11.114], [6.021, 9.729, 11.428], [4.439, 6.57, 12.962], [2.592, 3.307, 10.549], [4.597, 10.316, 5.718], [0.81, 0.624, 8.15], [6.348, 6.304, 9.024], [2.02, 2.176, 13.181], [3.839, 7.842, 13.82], [2.168, 0.381, 9.04], [7.698, 5.417, 9.019], [6.871, 0.89, 17.416], [2.112, 4.67, 9.777], [-0.382, 7.184, 19.056], [6.523, 5.803, 20.921], [6.879, 8.489, 21.02], [1.385, 0.468, 24.345], [1.287, 9.78, 20.64], [8.286, 6.252, 16.306], [3.134, 6.867, 24.777], [3.134, 9.674, 24.717], [6.633, 9.676, 24.725], [6.636, 1.617, 24.776], [3.135, 4.424, 24.722], [1.105, 3.153, 19.265], [6.624, 3.266, 21.11], [6.62, 0.517, 20.571], [8.375, 4.471, 22.769], [1.02, 3.981, 16.353], [8.384, 7.192, 22.961], [8.384, 0.47, 24.347], [4.883, 9.719, 22.764], [0.961, 0.726, 19.128], [5.968, 3.851, 18.797], [4.724, 10.214, 20.623], [-0.422, 8.541, 21.097], [1.385, 5.719, 24.35], [6.89, 8.294, 17.522], [8.27, 6.224, 19.196], [8.374, 9.72, 22.763], [2.244, 1.68, 17.17], [6.632, 4.427, 24.731], [4.884, 4.471, 22.768], [4.886, 0.469, 24.349], [5.545, 0.818, 14.886], [4.938, 4.522, 20.505], [3.083, 8.686, 21.134], [3.134, 1.615, 24.775], [-0.365, 3.055, 23.249], [8.229, 10.086, 17.222], [1.521, 4.536, 20.728], [1.382, 4.466, 22.767], [0.126, 6.218, 17.383], [3.136, 8.304, 23.246], [1.385, 1.94, 22.958], [4.885, 7.192, 22.964], [1.382, 9.715, 22.762], [3.279, 7.393, 19.384], [8.254, 4.704, 20.625], [-0.368, 9.674, 24.715], [-0.364, 6.867, 24.775], [9.981, 0.461, 16.533], [-0.43, 0.655, 21.193], [-0.365, 8.304, 23.245], [7.017, 6.78, 13.962], [6.635, 3.06, 23.252], [8.425, 9.864, 20.665], [6.636, 6.868, 24.778], [3.135, 3.056, 23.249], [-0.396, 3.333, 21.212], [6.748, 1.984, 19.068], [-0.364, 1.615, 24.774], [8.383, 5.721, 24.352], [4.887, 1.942, 22.963], [-0.072, 5.742, 20.417], [6.567, 7.318, 19.402], [4.886, 5.72, 24.353], [8.385, 1.944, 22.961], [-0.366, 4.425, 24.72], [4.843, 8.74, 19.288], [1.955, 5.946, 16.048], [3.192, 3.273, 21.114], [1.385, 7.189, 22.96], [8.563, 3.218, 19.261], [6.634, 8.309, 23.249], [5.095, 8.639, 14.608], [8.876, 8.853, 18.859], [5.099, 2.672, 14.432], [3.471, 3.789, 18.661], [3.449, 4.657, 15.871], [5.59, 8.194, 11.396], [0.27, 5.758, 14.781], [2.8, 1.955, 18.944], [5.557, 6.165, 16.431], [7.562, 5.143, 13.201], [1.394, 8.294, 19.204], [0.514, 2.031, 16.151], [8.669, 0.784, 19.099], [9.716, 4.891, 15.965], [8.608, 4.274, 14.418], [9.396, 2.968, 16.471], [5.938, 4.256, 14.079], [2.893, 0.634, 20.564], [2.834, 6.52, 17.695], [3.265, 2.767, 14.045], [6.869, 4.148, 11.697], [-0.424, 1.971, 19.805], [6.862, 7.286, 15.836], [4.663, 1.359, 19.115], [7.42, 9.38, 15.338], [4.662, 4.606, 17.263], [4.969, 6.109, 19.01], [9.049, 6.039, 12.347]]}, "run_times": ["melt and quench of 2 cells with the learned potential PET-MAD, 64 runs (172 atoms): 2,460 to 5,323 s each on 4 vCPUs (AMD EPYC, Intel Xeon).", "r²SCAN relaxation, 128 runs (172 atoms): 103 to 619 s each on 16 vCPUs (AMD EPYC, Intel Xeon).", "HSE06 single point, 4 runs (172 atoms): 422 to 573 s each on 16 vCPUs (AMD EPYC)."]}